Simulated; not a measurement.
{"formula": "C10H4F4O2", "space_group": "P-1", "property": "orbital make-up of the electronic states", "method": {"name": "r²SCAN+rVV10, with Löwdin's projections of the states", "program": "our DFT code", "known_error": "In our tests on 61 crystals, our DFT code and VASP agreed within 0.05 eV on a centre and 1 point on a share nine times in ten, but another choice of orbitals often changes a share by 10 to 60% of itself, and typically moves a centre by 0.1 eV, or by 0.3 for an early metal's d and 0.7 for a metal's p."}, "notes": ["Our DFT code projects the states on free atoms' orbitals, made orthogonal by Löwdin's method, and our own script averages over energy, so counts and shares are approximate.", "A shell's centre is the mean energy of the middle 80% of its filled states, over all its element's atoms, and its marks are the means around their 10% and 90% points. Its count includes its share of the bonds, so a formally empty shell has one too.", "What a shell has below the lowest energy that is counted, as in the 2s bands of N, O and F, is left out, so its count can be short.", "Energies are from the valence-band top, and states are counted down to −12 eV. A shell may have gaps between its marks, so its centre is a mean and needn't be a level. Weight in a distant band can pull a mark far out, and the centre too.", "The shares of the highest filled and the lowest empty state are means over any states that are degenerate with them. Those within 0.3 eV can differ, since a flatter band nearby can outweigh that state.", "The rest of the states lies in shells that aren't named, such as most elements' outer s, or in no orbital, as between the atoms.", "The remaining notes are on the crystal's structure and ground state.", "In a crystal of molecules, the gap in r²SCAN+rVV10 was typically 35 to 45% narrower than by G₀W₀ in our tests."], "structure": {"cell": {"a": 8.728, "b": 9.002, "c": 9.497, "alpha": 93.39, "beta": 99.51, "gamma": 114.38}, "sites": [["C", "2i", 0.028, 0.5004, 0.1496], ["C", "2i", 0.031, 0.0454, 0.8654], ["C", "2i", 0.0276, 0.7659, 0.5002], ["C", "2i", 0.1542, 0.5931, 0.9335], ["C", "2i", 0.1539, 0.0502, 0.1248], ["C", "2i", 0.1622, 0.577, 0.0907], ["C", "2i", 0.1647, 0.0895, 0.9744], ["C", "2i", 0.1801, 0.8356, 0.5441], ["C", "2i", 0.2302, 0.2029, 0.2266], ["C", "2i", 0.2657, 0.5294, 0.8792], ["C", "2i", 0.2893, 0.3302, 0.3068], ["C", "2i", 0.3589, 0.4753, 0.8402], ["C", "2i", 0.3668, 0.9174, 0.591], ["C", "2i", 0.434, 0.0954, 0.5679], ["C", "2i", 0.4465, 0.8321, 0.507], ["H", "2i", 0.1075, 0.2944, 0.5409], ["H", "2i", 0.2335, 0.8823, 0.0754], ["H", "2i", 0.2767, 0.7999, 0.8472], ["H", "2i", 0.3406, 0.4439, 0.377], ["H", "2i", 0.4423, 0.4266, 0.8086], ["H", "2i", 0.4654, 0.0496, 0.2268], ["O", "2i", 0.2082, 0.7645, 0.9224], ["O", "2i", 0.2498, 0.9565, 0.1633], ["O", "2i", 0.4082, 0.9067, 0.7413], ["F", "2i", 0.047, 0.4953, 0.2906], ["F", "2i", 0.0531, 0.0811, 0.7346], ["F", "2i", 0.3211, 0.6546, 0.1726], ["F", "2i", 0.3255, 0.1671, 0.9554], ["F", "2i", 0.3672, 0.1818, 0.6344], ["F", "2i", 0.3905, 0.6714, 0.5171]], "relaxed_in": "r²SCAN+rVV10", "starting_structure": "a measured one from the Crystallography Open Database"}, "values": {"filled_shells": {"C 2p": {"electrons_per_atom": 2.5, "centre_eV": -4.56, "lower_mark_eV": -9.6, "upper_mark_eV": -0.6}, "H 1s": {"electrons_per_atom": 0.5, "centre_eV": -7.48, "lower_mark_eV": -9.8, "upper_mark_eV": -5.5}, "O 2p": {"electrons_per_atom": 4.7, "centre_eV": -4.07, "lower_mark_eV": -8.5, "upper_mark_eV": -1.4}, "F 2p": {"electrons_per_atom": 5.2, "centre_eV": -5.84, "lower_mark_eV": -9.1, "upper_mark_eV": -3.0}}, "shares_within_0.3_eV_of_the_valence_band_top_percent": {"C 2p": 71, "F 2p": 21, "O 2p": 6, "the rest": 1}, "shares_within_0.3_eV_of_the_conduction_band_bottom_percent": {"C 2p": 72, "O 2p": 8, "F 2p": 5, "H 1s": 3, "the rest": 11}, "shares_of_the_highest_filled_state_percent": {"C 2p": 69, "F 2p": 21, "O 2p": 8, "the rest": 2}, "shares_of_the_lowest_empty_state_percent": {"C 2p": 68, "O 2p": 6, "H 1s": 6, "F 2p": 6, "the rest": 15}}, "ground_state": {"method": "r²SCAN+rVV10", "program": "our DFT code", "energy_above_hull_meV_per_atom": 611, "magnetic_order": "none"}, "notes_on_the_results": {"notes": ["The remaining notes are on the crystal's structure and ground state.", "Its volume ends 6% smaller than in the measured structure from which it began. The calculation leaves out thermal and zero-point expansion."]}, "run_times": {"this_property": ["Our DFT code, r²SCAN+rVV10 single point with density of states (60 atoms, 36 k-points, 294-point k-mesh for the density of states): 4.4 min on 16 vCPUs (Intel Xeon)."]}}